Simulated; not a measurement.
{"formula": "Rb2W2O3(O2)4·3H2O", "space_group": "P-1", "property": "effective masses", "method": {"name": "r²SCAN without spin–orbit coupling or phonons, as the bare bands' conductivity masses, averaged over each edge's carriers at 300 K", "program": "The DFT code and BoltzTraP2 26.3.1"}, "notes": ["A carrier's mass is the harmonic mean over directions.", "The distance to the next band is the least at one k-point, among the states within 0.1 eV of the edge.", "A density-of-states mass gives the effective density of states at 300 K, and can lie under the conductivity mass where a band isn't parabolic.", "Spin–orbit coupling on its heavy atoms can change the masses markedly.", "Values are capped at 50 mₑ. A heavier mass is only rough, and the interpolation's noise can make it far too light.", "Coordinates of k are in the reciprocal axes of the conventional cell.", "The remaining notes are on the crystal's structure and ground state.", "In a wide-gap oxide of Ti, V, Nb, Ta, Mo or W, the gap in r²SCAN is typically 0 to 15% below the measured edge of absorption, by our tests."], "caution": "Some of these results are doubtful; see the notes after them.", "values": {"electron_mass_mₑ": 49, "electron_masses_by_direction_mₑ": {"at 7° from [11−1]": 21, "at 13° from [111]": "over 50", "at 18° from [1−10]": "over 50"}, "electron_density_of_states_mass_mₑ": 22, "effective_density_of_conduction_states_at_300_K_per_cm3": 2.6e+21, "conduction_bottom_at": "zone-boundary point k = (0, 0, 0.5)", "distance_to_the_next_conduction_band_eV": 0.0, "hole_mass_mₑ": "over 50", "hole_masses_by_direction_mₑ": {"along [110]": "over 50", "at 20° from [1−10]": "over 50", "at 14° from the normal to the ab plane": "over 50"}, "hole_density_of_states_mass_mₑ": 20, "effective_density_of_valence_states_at_300_K_per_cm3": 2.3e+21, "valence_top_at": "zone-boundary point k = (0.5, 0, −0.5)", "distance_to_the_next_valence_band_eV": 0.16}, "structure": {"cell": {"a": 6.384, "b": 8.019, "c": 12.364, "alpha": 104.76, "beta": 92.66, "gamma": 104.47}, "sites": [["Rb", "2i", 0.0967, 0.2635, 0.0397], ["Rb", "2i", 0.2141, 0.2316, 0.3607], ["W", "2i", 0.1852, 0.7014, 0.3739], ["W", "2i", 0.4477, 0.8806, 0.1556], ["O", "2i", 0.0273, 0.163, 0.6533], ["O", "2i", 0.1071, 0.5112, 0.2634], ["O", "2i", 0.1063, 0.2893, 0.5863], ["O", "2i", 0.2157, 0.5952, 0.4965], ["O", "2i", 0.2529, 0.6413, 0.0897], ["O", "2i", 0.2742, 0.012, 0.1462], ["O", "2i", 0.2745, 0.962, 0.5255], ["O", "2i", 0.2783, 0.9396, 0.7701], ["O", "2i", 0.2913, 0.9908, 0.8942], ["O", "2i", 0.3208, 0.3027, 0.8355], ["O", "2i", 0.3749, 0.7152, 0.0063], ["O", "2i", 0.3933, 0.8538, 0.3065], ["O", "2i", 0.4263, 0.6625, 0.4564], ["O", "2i", 0.4217, 0.5937, 0.7456], ["H", "2i", 0.1676, 0.0161, 0.5631], ["H", "2i", 0.2058, 0.2442, 0.7716], ["H", "2i", 0.3313, 0.5118, 0.6782], ["H", "2i", 0.3491, 0.6875, 0.7687], ["H", "2i", 0.3831, 0.4217, 0.8253], ["H", "2i", 0.4034, 0.0049, 0.5818]], "relaxed_in": "r²SCAN", "starting_structure": "a calculated one from the Materials Project"}, "ground_state": {"method": "r²SCAN", "program": "dft", "energy_above_hull_meV_per_atom": 133, "magnetic_order": "none"}, "notes_on_the_results": {"notes": ["Electrons, whose edge lies at the zone-boundary point k = (0, 0, 0.5): 21.2 mₑ at 7° from [11−1], 100 at 13° from [111] and 220 at 18° from [1−10], with a harmonic mean of 48.9. Their density-of-states mass, with all bands and valleys, is 22.3 mₑ. At the edge's own wavevector, the next band lies 0.06 eV higher. Among the states within 0.1 eV of the edge, that vertical distance falls to zero.", "Holes, whose edge lies at the zone-boundary point k = (0.5, 0, −0.5): 91 mₑ along [110], 2300 at 20° from [1−10] and 4000 at 14° from the normal to the ab plane, with a harmonic mean of 260. Their density-of-states mass, with all bands and valleys, is 20.4 mₑ. At the edge's own wavevector, the next band lies 0.22 eV lower. Among the states within 0.1 eV of the edge, that vertical distance falls to about 0.16 eV.", "HSE06 puts the conduction bottom near k = (0.19, −0.29, 0.26), so the electrons' masses may differ from these.", "The interpolation failed our checks on a uniform k-mesh of 105 points, so these masses are from one of 252, with any finer points near the band edges."], "on_the_method": {"known_error": "We have no test on bands as narrow as its electrons' and holes', whose masses depend strongly on the functional, and whose real carriers often hop as small polarons."}}, "run_times": {"this_property": ["r²SCAN single point with band energies, 11 runs (48 atoms, 18 k-points): from 8 s (bands at 1 k-point) to 87 s (bands at 523 k-points) on 16 vCPUs (AMD EPYC), summing to 7.5 min.", "BoltzTraP2, band interpolation and Boltzmann transport, 2 runs (48 atoms, 13 bands): 5 s (74 irreducible k-points) and 13 s (644 irreducible k-points) on 4 vCPUs (AMD EPYC).", "Together these used 2.0 vCPU-hours."]}}